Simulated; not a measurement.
{"formula": "InSbSe", "space_group": "Cm", "property": "point defect", "of": {"defect": "interstitial H"}, "method": {"name": "HSE06 supercell at one k-point, with the atoms held where r²SCAN+rVV10 left them after a search in PBEsol, and corrected for its size", "program": "VASP 6.6.1, with our DFT code for the band gap and the permittivities, and pydefect 0.10.1 for the correction", "known_error": "Hydrogen's levels were 0.09 eV from measured ones on average in eight semiconductors."}, "notes": ["Charges from +1 to −1 were calculated, in a supercell of 48 atoms whose images lie 10.6 Å apart. There, at one mean-value k-point, away from Γ, VASP relaxed 16 defect structures with PBEsol, and then, with r²SCAN+rVV10, the best at each charge that the defect held. A relaxation stops, often at its first step in the second functional, once it is predicted to gain under 4 meV more in the first or 8 meV in the second, and that gain is counted. One that runs out of steps may have up to 50 meV left. The size correction (after Kumagai and Oba) uses a static permittivity of 8.2 to 11.4 by axis.", "Only its likeliest places were calculated, so a lower one may have been missed. Only the nearest neighbours are listed, so longer bonds may be left out.", "The remaining notes are on the crystal's structure and ground state.", "The gap in r²SCAN+rVV10 is typically 20 to 30% too narrow, by our tests."], "values": {"host_band_gap_eV": 1.51, "stable_charges": [1, -1], "transition_levels": [{"charges": "+1/-1", "above_valence_band_eV": 1.13, "below_conduction_band_eV": 0.38}]}, "structure": {"cell": {"a": 15.952, "b": 4.063, "c": 6.801, "beta": 114.14}, "sites": [["In", "2a", 0, 0, 0], ["In", "2a", 0.4903, 0, 0.4518], ["Sb", "2a", 0.1882, 0, 0.2714], ["Sb", "2a", 0.6816, 0, 0.5589], ["Se", "2a", 0.4206, 0, 0.7426], ["Se", "2a", 0.8943, 0, 0.2162]], "relaxed_in": "r²SCAN+rVV10", "starting_structure": "a calculated one from the Alexandria database"}, "ground_state": {"method": "r²SCAN+rVV10", "program": "our DFT code", "energy_above_hull_meV_per_atom": 29, "magnetic_order": "none"}, "notes_on_the_results": {"notes": ["VASP then ran HSE06 on three of the defect's structures and on the perfect cell, with the atoms held. Those are the states that were stable in r²SCAN or might become so, and the hybrid hasn't tested any other charge. The valence-band top is the perfect cell's highest level, moved by r²SCAN's step from its k-point to the true top, and the gap of 1.5 eV is HSE06's by our DFT code. These values leave out spin–orbit coupling, which narrows the ground state's gap by 0.05 eV.", "As the Fermi level rises through the gap, the defect's charge goes from +1 to −1. (+1/−1) lies 1.13 eV above the valence-band top and 0.38 eV below the conduction-band bottom. It takes more than one electron at once (negative U), and there the charge 0 lies 0.34 eV higher by a hydrogen-like estimate.", "Counting from the valence-band top, the study from r²SCAN+rVV10's energies, in the same gap, has (+1/−1) at 0.96 eV.", "At a charge of +1, it has 1 Sb at 1.72 Å. At a charge of −1, it has 2 In at 2.00 to 2.42 Å."]}, "run_times": {"this_property": ["Our DFT code, r²SCAN single point, 2 runs (6 atoms): 10 s (48 k-points) and 21 s (192 k-points) on 4 vCPUs (AMD EPYC).", "Our DFT code, r²SCAN single point with band energies, 3 runs (6 atoms, 48 k-points): from 8 s (bands at 17 k-points) to 13 s (bands at 91 k-points) on 4 vCPUs (AMD EPYC), summing to 30 s.", "Our DFT code, HSE06 single point with band energies (6 atoms, 80 k-points, bands at 6 k-points): 2.9 min on 16 vCPUs (AMD EPYC).", "Our DFT code, r²SCAN single point with band energies (6 atoms, 135 k-points, bands at 4 k-points): 12 s on 4 vCPUs (AMD EPYC).", "Our DFT code, r²SCAN DFPT Γ-point phonons, permittivity and Born charges with their ground state (6 atoms, 80 k-points, 280-point k-mesh for the density and further k-points of its own for the field's response): 49 s on 16 vCPUs (AMD EPYC).", "pydefect, finite-size charge corrections, 18 runs: 2 to 3 s each on 4 vCPUs, summing to 40 s.", "Its runs, timed or not, include those on the perfect crystal, and the semilocal search for the defect's structures."]}}